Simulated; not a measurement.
{"formula": "LaMgGa", "space_group": "Pnma", "property": "optical response and colour of a metal", "method": {"name": "r²SCAN", "program": "dft", "known_error": "In our tests on 21 metals, its reflectance near 633 nm missed the measured one by 4 percentage points in the median, but by 19 to 28 in copper, TiN and AuAl₂, and in an earlier test by 38 in VN."}, "notes": ["The spectrum is that of independent particles, without local fields or spin–orbit coupling. The free electrons' damping isn't calculated, but taken as 0.1 eV. The transitions between bands are smeared by 0.1 eV, and their lifetimes, which would smooth peaks and dips, are left out.", "A reflectance is a flat surface's at normal incidence, and the colour is that of its mirror reflection in daylight. They and ε are means over polarisations. The film is free-standing and has that mean ε, and the sunlight is AM1.5G. The sphere is far smaller than the wavelength, and a value for a range is a mean over photon energy. The dip is the lowest clear local minimum from 390 to 750 nm, and its place is only rough.", "r²SCAN misplaces the f levels of La, so the transitions from or to them are unreliable.", "The lowest plasmon is taken as the first energy at which ε₁ rises through zero with an ε₂ under 2, or under 5 if that zero is sharp. The strongest peak of energy loss can lie far higher. Over 8 eV ε₁ often grazes zero, so the plasmon can be many eV wide, and another zero could have counted. Its energy hasn't been tested against measurement."], "values": {"unscreened_plasma_energy_of_free_electrons_eV": 1.65, "least_unscreened_plasma_energy_over_polarisations_eV": 1.43, "polarisation_of_plasmon_and_onset": "along b", "lowest_plasmon_eV": 12.12, "interband_onset_eV": null, "reflectance_percent": {"450 nm": 59, "550 nm": 58, "633 nm": 55, "650 nm": 55}, "permittivity_at_633_nm": {"ε1": -0.25, "ε2": 22}, "dip_in_reflectance": {"wavelength_nm": 650, "reflectance_percent": 55}, "interband_ε2": {"0.5 eV": 61, "0.75 eV": 52, "1 eV": 39, "1.25 eV": 34, "1.5 eV": 26, "2 eV": 22, "3 eV": 10, "5 eV": 6.7}, "plasmonic_quality_−ε1/ε2_at_633_nm": 0.01, "colour_CIELAB": {"L*": 80, "a*": -2, "b*": -1, "C*": 2}, "sunlight_absorbed_by_an_opaque_piece_percent": 41, "daylight_through_a_10_nm_film_percent": 21, "width_of_hyperbolic_range_eV": 0.0, "absorption_of_a_small_sphere_in_water_um2_per_um3": {"400 to 700 nm": 16, "700 to 1350 nm": 4.8}, "mean_interband_ε2_from_800_to_2500_nm": 41}, "structure": {"cell": {"a": 7.787, "b": 4.606, "c": 8.532}, "sites": [["La", "4c", 0.0179, 0.25, 0.1823], ["Mg", "4c", 0.1456, 0.25, 0.5614], ["Ga", "4c", 0.2755, 0.25, 0.8842]], "relaxed_in": "r²SCAN", "starting_structure": "a calculated one from the Open Quantum Materials Database"}, "ground_state": {"method": "r²SCAN", "program": "dft", "energy_above_hull_meV_per_atom": 34, "magnetic_order": "none"}, "notes_on_the_results": {"notes": ["The free electrons' plasma energy is 1.65 eV (1.5 along a, 2.0 along b and 1.4 along c). The plasmon is given for light polarised along b, where the crystal conducts best. That polarisation's ε₁ first rises through zero at 0.21 eV, but with an ε₂ of 91 that is too damped to count as a plasmon. The lowest zero that is sharp, or has little loss, is the plasmon at 12.12 eV.", "For light polarised along b, the ε₂ of the transitions between bands is already over 1 at 0.3 eV, the lowest energy that is looked at, so no onset is given. A clear window, in which it stays under 1 just above the plasmon, is looked for only where the plasmon lies under 5 eV.", "At 633 nm, by axis, ε is 1.6 + 20i along a, 0.63 + 21i along b and −2.9 + 26i along c. Depending on the polarisation, it reflects 52% along a, 54% along b and 60% along c, a contrast of 8 points.", "The absorption of a small sphere of it in water has no strong, clear peak between 0.5 and 5 eV, but rises to 86 μm² per μm³ by 5 eV. The sphere's plasmon needs ε₁ near −3.5 and a small ε₂.", "From 1.23 eV to 2.27 eV, ε₁ is negative for one polarisation and positive for another, and that is the widest of several such stretches. But to count as hyperbolic it has to be larger in size than ε₂ in both, and no such range is 0.05 eV wide. Within that stretch it comes nearest at 1.84 eV, where ε is 0.68 + 20i along a, 2.4 + 22i along b and −2.9 + 26i along c.", "The remaining notes are on the crystal's structure and ground state.", "The crystal lies 34 meV per atom above another structure of this formula, a measured one (COD 7222781) in space group P-62m."]}, "run_times": {"this_property": ["r²SCAN single point with independent-particle optics (12 atoms, 224 k-points, 112-point k-mesh for the optics, 203 bands, k·p interpolation between the k-points): 3.3 min on 4 vCPUs (Intel Xeon)."]}}